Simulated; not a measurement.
{"formula": "BaBi2SnS6", "space_group": "R3", "property": "electric field gradients and quadrupole couplings", "method": {"name": "r²SCAN+rVV10", "program": "dft", "known_error": "In our tests on 74 crystals, 83 quadrupole couplings of various elements lay typically 10% from the measured ones, and within 25% four times in five, though small ones can be far off."}, "notes": ["The gradients are for atoms at rest. Vzz is the tensor's principal value of largest size. A coupling is the size of eQVzz/h, for the isotope's tabulated quadrupole moment Q (Stone, IAEA, INDC(NDS)-0833, 2021, and for Bi arXiv:2503.19488). A site's number counts its element's sites in the structure's order. The gradients are calculated with harder PAW data than usual, which can change the gradients at elements other than Bi by about a tenth.", "Spin–orbit coupling is left out, which can move the gradients at and beside Bi and Sn. In our tests it moved some heavy elements' by next to nothing, and Bi's in Bi₂Se₃ by over half.", "The remaining notes are on the crystal's structure and ground state.", "Without spin–orbit coupling, the gap in r²SCAN+rVV10 of a compound of Pb, Bi or Po can be far wider than the real one, as it is in PbTe and Bi₂Te₃.", "With spin–orbit coupling a gap in r²SCAN+rVV10 is usually too narrow, so it needn't be nearer the real one than the gap without."], "structure": {"cell": {"a": 7.082, "c": 18.831}, "sites": [["Ba", "3a", 0, 0, 0], ["Bi", "3a", 0, 0, 0.2113], ["Bi", "3a", 0, 0, 0.7272], ["Sn", "3a", 0, 0, 0.5274], ["S", "9b", 0.0311, 0.3449, 0.1231], ["S", "9b", 0.0894, 0.7219, 0.2843]], "relaxed_in": "r²SCAN+rVV10", "starting_structure": "a calculated one from the Alexandria database"}, "values": {"sites": {"Ba": {"Vzz_1e21_V_per_m2": 8.6, "asymmetry": 0.0, "isotope": "137Ba", "quadrupole_coupling_size_MHz": 49.1, "highest_NQR_line_MHz": 24.5}, "Bi1": {"Vzz_1e21_V_per_m2": -1.03, "asymmetry": 0.0, "Vzz_axis": "along c", "isotope": "209Bi", "quadrupole_coupling_size_MHz": 10.5, "highest_NQR_line_MHz": 1.74}, "Bi2": {"Vzz_1e21_V_per_m2": 0.46, "asymmetry": 0.0, "Vzz_axis": "along c", "isotope": "209Bi", "quadrupole_coupling_size_MHz": 4.72, "highest_NQR_line_MHz": 0.787}, "Sn": {"Vzz_1e21_V_per_m2": -0.72, "asymmetry": 0.0}, "S1": {"Vzz_1e21_V_per_m2": -10.5, "asymmetry": 0.7, "isotope": "33S", "quadrupole_coupling_size_MHz": 17.6, "highest_NQR_line_MHz": 9.49}, "S2": {"Vzz_1e21_V_per_m2": -10.4, "asymmetry": 0.14, "isotope": "33S", "quadrupole_coupling_size_MHz": 17.4, "highest_NQR_line_MHz": 8.71}}}, "ground_state": {"method": "r²SCAN+rVV10", "program": "dft", "energy_above_hull_meV_per_atom": 112, "magnetic_order": "none"}, "notes_on_the_results": {"notes": ["By Löwdin's projections, Bi1's p orbital along the axis of Vzz holds 0.72 electrons, and the two across it 0.71 each on average; Bi2's p orbital along the axis of Vzz holds 0.71 electrons, and the two across it 0.71 each on average. These counts move charge from anions to cations, so they compare only between sites with like neighbours, and to about 0.03 electron. In our tests an imbalance of under 0.2 electron followed the gradient poorly."]}, "run_times": {"this_property": ["r²SCAN+rVV10 single point with electric field gradients (10 atoms, 162 k-points, 800 eV cutoff): 2.2 min on 4 vCPUs (AMD EPYC).", "r²SCAN+rVV10 single point (10 atoms, 162 k-points): 42 s on 4 vCPUs (AMD EPYC).", "Together these used 12 vCPU-minutes."]}}